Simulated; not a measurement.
{"formula": "AgInTe2", "space_group": "Pna2_1", "property": "orbital make-up of the electronic states", "method": {"name": "r²SCAN+rVV10, with Löwdin's projections of the states", "program": "our DFT code", "known_error": "In our tests on 61 crystals, our DFT code and VASP agreed within 0.05 eV on a centre and 1 point on a share nine times in ten, but another choice of orbitals often changes a share by 10 to 60% of itself, and typically moves a centre by 0.1 eV, or by 0.3 for an early metal's d and 0.7 for a metal's p."}, "notes": ["Our DFT code projects the states on free atoms' orbitals, made orthogonal by Löwdin's method, and our own script averages over energy, so counts and shares are approximate.", "A shell's centre is the mean energy of the middle 80% of its filled states, over all its element's atoms, and its marks are the means around their 10% and 90% points. Its count includes its share of the bonds, so a formally empty shell has one too.", "Energies are from the valence-band top, and states are counted down to −12 eV, or −17 for In 5s, In 5p, Te 5s and Te 5p. A shell may have gaps between its marks, so its centre is a mean and needn't be a level. Weight in a distant band can pull a mark far out, and the centre too.", "The shares of the highest filled and the lowest empty state are means over any states that are degenerate with them. Those within 0.3 eV can differ, since a flatter band nearby can outweigh that state.", "The rest of the states lies in shells that aren't named, such as most elements' outer s, or in no orbital, as between the atoms. Most metals' empty p shells aren't projected on, so their neighbours' counts and shares take in part of that weight.", "These states are calculated without spin–orbit coupling, which would split In 5p and Te 5p.", "The remaining notes are on the crystal's structure and ground state.", "r²SCAN+rVV10 puts Cu's and Ag's filled d levels too high, so such a compound's gap is typically 0.6 to 1.1 eV too narrow, and can close.", "With spin–orbit coupling a gap in r²SCAN+rVV10 is usually too narrow, so it needn't be nearer the real one than the gap without."], "caution": "Some of these results are doubtful; see the notes after them.", "structure": {"cell": {"a": 7.846, "b": 9.11, "c": 7.488}, "sites": [["Ag", "4a", 0.0906, 0.1233, 0], ["In", "4a", 0.0777, 0.626, 0.0045], ["Te", "4a", 0.0786, 0.6299, 0.629], ["Te", "4a", 0.0852, 0.1206, 0.6298]], "relaxed_in": "r²SCAN+rVV10", "starting_structure": "a guess, made by putting other elements into another crystal's structure, and relaxing or resizing it with learned potentials"}, "values": {"filled_shells": {"Ag 4d": {"electrons_per_atom": 9.9, "centre_eV": -3.84, "lower_mark_eV": -4.4, "upper_mark_eV": -2.1}, "In 5s": {"electrons_per_atom": 1.1, "centre_eV": -6.24, "lower_mark_eV": -11.6, "upper_mark_eV": -3.6}, "In 5p": {"electrons_per_atom": 1.7, "centre_eV": null, "lower_mark_eV": null, "upper_mark_eV": -1.5}, "Te 5s": {"electrons_per_atom": 1.7, "centre_eV": -11.22, "lower_mark_eV": -11.8, "upper_mark_eV": -8.0}, "Te 5p": {"electrons_per_atom": 4.5, "centre_eV": -2.61, "lower_mark_eV": -5.1, "upper_mark_eV": -0.7}}, "shares_within_0.3_eV_of_the_valence_band_top_percent": {"Te 5p": 79, "Ag 4d": 16, "In 5p": 2, "Te 5s": 1, "the rest": 3}, "shares_within_0.3_eV_of_the_conduction_band_bottom_percent": {"In 5s": 31, "Te 5p": 26, "Te 5s": 20, "Ag 4d": 1, "the rest": 22}, "shares_of_the_highest_filled_state_percent": {"Te 5p": 82, "Ag 4d": 15, "the rest": 2}, "shares_of_the_lowest_empty_state_percent": {"In 5s": 34, "Te 5s": 24, "Te 5p": 16, "the rest": 26}}, "ground_state": {"method": "r²SCAN+rVV10", "program": "our DFT code", "energy_above_hull_meV_per_atom": 6, "magnetic_order": "none"}, "notes_on_the_results": {"notes": ["Part of In 5p lies far down, among the s bands, which pull its lower mark down to −11.2 eV, and can pull its centre too, which comes out at −4.62 eV, so neither is given as a value.", "At the conduction-band bottom the band is so light that few k-points lie near it, so the shares within 0.3 eV of it may be off by 10 points.", "The remaining notes are on the crystal's structure and ground state.", "The crystal lies 6 meV per atom above another structure of this formula, a measured one (COD 1509412) in space group I-42d."]}, "run_times": {"this_property": ["Our DFT code, r²SCAN+rVV10 single point with density of states (16 atoms, 4×4×4 k-mesh, 336-point k-mesh for the density of states): 1.8 min on 16 vCPUs (AMD EPYC)."]}}